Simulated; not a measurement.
{"formula": "CoRuIr", "space_group": "Imm2", "property": "orbital make-up of the electronic states", "method": {"name": "r²SCAN, with Löwdin's projections of the states", "program": "our DFT code", "known_error": "In our tests on 61 crystals, our DFT code and VASP agreed within 0.05 eV on a centre and 1 point on a share nine times in ten, but another choice of orbitals often changes a share by 10 to 60% of itself, and typically moves a centre by 0.1 eV, or by 0.3 for an early metal's d and 0.7 for a metal's p."}, "notes": ["Our DFT code projects the states on free atoms' orbitals, made orthogonal by Löwdin's method, and our own script averages over energy, so counts and shares are approximate.", "A shell's centre is the mean energy of the middle 80% of its filled states, over all its element's atoms, and its marks are the means around their 10% and 90% points. Its count includes its share of the bonds, so a formally empty shell has one too.", "Energies are from the Fermi level, and states are counted down to −12 eV. A shell may have gaps between its marks, so its centre is a mean and needn't be a level. Weight in a distant band can pull a mark far out, and the centre too.", "Densities of states are of both spins, and are converged to about 5%, except beside narrow peaks and in dips. Those at the Fermi level are averaged over about 0.1 eV, so beside a steep edge they take in its tail.", "The rest of the states lies in shells that aren't named, such as most elements' outer s, or in no orbital, as between the atoms. Most metals' empty p shells aren't projected on, so their neighbours' counts and shares take in part of that weight.", "These states are calculated without spin–orbit coupling, which would split Ir 5d.", "The remaining notes are on the crystal's structure and ground state.", "r²SCAN puts the magnetic metals Cr, Fe and Co too low in energy beside many of their compounds, so one that has been made can seem unstable, most of all where that element is among its competing phases.", "r²SCAN can give a metal moments that are too large, or that the real one lacks, and can choose the wrong order."], "values": {"filled_shells": {"Co 3d": {"electrons_per_atom": 7.7, "centre_eV": -2.43, "lower_mark_eV": -4.9, "upper_mark_eV": -0.6}, "Ru 4d": {"electrons_per_atom": 7.2, "centre_eV": -3.35, "lower_mark_eV": -6.1, "upper_mark_eV": -0.7}, "Ir 5d": {"electrons_per_atom": 7.8, "centre_eV": -3.97, "lower_mark_eV": -6.2, "upper_mark_eV": -1.1}}, "states_at_the_fermi_level_per_eV_per_atom": 1.02, "mean_states_per_eV_per_atom_in_ranges_from_the_fermi_level": {"−1.5 to 0 eV": 1.18, "−0.3 to 0 eV": 1.04, "0 to 0.3 eV": 1.02, "0 to 1.5 eV": 1.19}, "shares_at_the_fermi_level_percent": {"Co 3d": 41, "Ru 4d": 32, "Ir 5d": 22, "the rest": 5}, "states_at_the_fermi_level_per_eV_per_atom_of_its_element": {"Co 3d": 1.26, "Ru 4d": 0.97, "Ir 5d": 0.68}}, "structure": {"cell": {"a": 2.668, "b": 3.68, "c": 7.862}, "sites": [["Co", "2a", 0, 0, 0], ["Ru", "2a", 0, 0, 0.3361], ["Ir", "2a", 0, 0, 0.6659]], "relaxed_in": "r²SCAN", "starting_structure": "a calculated one from the Alexandria database"}, "ground_state": {"method": "r²SCAN", "program": "our DFT code", "energy_above_hull_meV_per_atom": 114, "magnetic_order": "ferromagnetic"}, "notes_on_the_results": {"notes": ["Within 1.5 eV of the Fermi level the density of states, per eV and atom and averaged over about 0.1 eV, is highest (1.52) at +1.05 eV. Within 1.5 eV of the Fermi level it is lowest (0.87) at the upper end of that range."]}, "run_times": {"this_property": ["Our DFT code, r²SCAN single point with density of states (3 atoms, 14×14×14 k-mesh, 26×26×26 k-mesh for the density of states, spin-polarised): 80 s on 16 vCPUs (Intel Xeon)."]}}